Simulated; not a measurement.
{"material": "amorphous SiO₂/largely crystalline HfO₂ with an oxide layer of 75% Ra and 25% Dy", "family": "dipole layers between amorphous silica and largely crystalline hafnia", "design": {"dopant": "Ra", "codopant": "Dy", "share": 25}, "added_cations_1e14_per_cm2": {"Dy": 1.81, "Ra": 5.44}, "method": "Learned potentials made this structure. NEP89 quenched the two films, and PET-MAD relaxed them, and then, with every mass set to 25 u, melted the middle of the stack at 5000 K, held it at 3200 K for 4.5 ps, cooled it to 1400 K in 9 ps and then to 100 K, and relaxed it. r²SCAN in our DFT code at 500 eV (PAW, Γ point, dipole correction) then relaxed it for up to 12 steps, towards 0.12 eV/Å. Atoms tagged 0 stayed where the potentials put them, and those tagged 2 moved as one body. The undoped stacks' and crystalline oxides' values were calculated beforehand in our DFT code, with the same PAW files. A threshold shift is the vacuum step of a blank, which is the same stack with a layer of HfO₂, less this stack's. The learned potential is poor for open 4f shells, so it melted Y in place of Dy, and only the DFT relaxation tells the two apart. There Dy is trivalent, with its 4f electrons held in the core, so their levels are left out of the gap.", "check_against_measurements": "This method missed its check: for six elements, differences between mean shifts were 0.32 V off, where 0.25 was allowed and predicting no change gives 0.44. That supports a large change's direction, and not its size. The other quantities are unchecked. Measured with Dy alone, in other stacks: about −0.25 V from a 1 nm cap, of which an unknown share reached the interface (Van Elshocht et al., Journal of Vacuum Science and Technology B 27, 209, 2009). No measured shift was compared for Ra.", "limits": "There is no silicon channel, gate metal or fixed charge, and the layer was put at the interface by hand. The potentials have no explicit long-range electrostatics. PET-MAD's energies favour large dipoles more than r²SCAN's do, so it probably exaggerates differences between layers. The slab's free faces can set its gap. The melt's height is fixed by an assumed volume for each oxide, which the added thickness mostly repeats.", "note": "This is one small glass. Its step scatters from glass to glass by 0.6 to 1.2 V, depending on the layer, so only the mean of many is a prediction. A state's shares are as our DFT code divides it among the atoms, and another division would give other shares.", "caution": "Some of these results are doubtful; see the notes after them.", "zero_of_the_shifts": "The blank only adds HfO₂ to HfO₂, which should shift nothing, yet its vacuum step lies 0.26 ± 0.05 V from that of the stack with no layer, for an unknown cause. So the zero of these shifts is unsure by about that much, and those from the blank were mostly more negative than the measured ones.", "threshold_shift_of_all_cells_V": {"mean": -1.025, "standard_error": 0.08, "cells": 124, "mean_from_the_stack_with_no_layer": -0.768}, "r2SCAN": {"vacuum_step_hafnia_less_silica_eV": 0.559, "slab_gap_eV": 3.949, "highest_filled_state_shares": {"Si": 0.0, "O": 0.95, "Hf": 0.05, "Ra": 0.0, "Dy": 0.0}, "lowest_empty_state_shares": {"Si": 0.08, "O": 0.62, "Hf": 0.12, "Ra": 0.14, "Dy": 0.04}, "threshold_shift_V": -0.956, "largest_force_left_eV_per_angstrom": 0.096, "dopants": {"Dy": {"effective_coordination_number": 4.35, "oxygen_bond_angstrom": 2.207, "share_of_its_oxygens_on_Si": 0.6, "share_of_its_oxygens_on_Hf": 0.5}, "Ra": {"effective_coordination_number": 7.36, "oxygen_bond_angstrom": 2.872, "share_of_its_oxygens_on_Si": 0.46, "share_of_its_oxygens_on_Hf": 0.54}}, "Si_O_Si_bridges": 44, "oxygens_on_one_Si": 9, "O_O_bonds": 0}, "structure_from_the_learned_potentials": {"cell_angstrom": [10.5, 10.5, 31.0], "elements": "Si O O Si Si Si Si O O Si Si O Si O O O O O O Si O O Si O O O O Si O Si O Si O O O O O O Si O O O Si O Si O Si Si O Si O Si Si O O Si O O O O O O O Si O Si O O O O O O O O O O Hf O O O O O O Hf Hf O Hf Hf Hf Hf O Hf O O Hf Hf Hf O O O O O O Hf Hf O O O O O O O Hf O O Hf O O O O O Hf O Hf O O O O O O O Hf O Hf O Hf Hf O O O Hf O Hf Hf Ra Ra O O O Ra O Dy Dy O Ra O O O Ra Ra O", "tags": "11100111110010101000110110011010100010101011100001110010100110110111010111121121121111111211121121112122112111212211122121112212122112112111221111111111111111111", "positions_angstrom": [[0.121, 4.844, 13.259], [4.627, 7.327, 11.194], [1.784, 0.315, 10.169], [3.596, 3.694, 6.791], [5.059, 10.08, 8.611], [8.447, 6.821, 13.794], [3.769, 6.014, 11.358], [2.245, 0.74, 12.687], [0.456, 4.678, 11.653], [1.957, 10.034, 11.485], [6.963, 6.134, 8.378], [6.933, 4.547, 8.669], [9.605, 9.472, 11.162], [4.485, 0.013, 5.4], [7.836, 6.01, 15.013], [4.47, 0.942, 7.914], [4.31, 2.158, 13.701], [0.477, 1.61, 8.058], [4.698, 9.013, 7.463], [1.615, 8.083, 7.25], [7.527, 0.387, 14.504], [10.381, 5.924, 9.483], [4.222, 6.594, 6.744], [2.346, 6.02, 10.578], [8.017, 3.559, 10.983], [10.227, 4.294, 7.4], [6.672, 10.283, 8.777], [4.685, 9.031, 11.474], [4.59, 4.738, 10.738], [5.058, 1.201, 6.397], [3.694, 5.686, 12.965], [3.952, 9.093, 5.999], [9.731, 10.373, 9.83], [4.401, 7.62, 5.463], [2.312, 8.982, 6.04], [0.42, 6.954, 7.177], [4.791, 0.08, 12.394], [8.428, 6.353, 7.676], [4.39, 3.328, 9.899], [5.656, 6.439, 7.486], [0.543, 9.244, 11.938], [4.059, 3.789, 8.338], [3.764, 1.392, 12.38], [3.608, 2.376, 11.037], [7.271, 3.276, 9.608], [4.502, 2.638, 5.947], [7.608, 0.792, 7.878], [0.862, 3.185, 7.875], [8.03, 2.126, 8.75], [7.29, 7.624, 11.17], [2.192, 6.894, 14.923], [1.06, 5.13, 10.223], [9.959, 5.845, 7.916], [2.048, 3.235, 6.774], [8.83, 8.11, 10.921], [10.395, 0.1, 8.311], [6.89, 6.926, 9.784], [1.39, 3.783, 9.301], [3.802, 5.15, 6.142], [4.438, 9.668, 9.998], [3.028, 8.911, 12.002], [8.996, 0.065, 7.449], [1.568, 4.594, 13.965], [8.747, 10.1, 13.856], [0.916, 9.347, 8.05], [2.886, 5.525, 14.387], [5.823, 2.595, 9.946], [8.773, 10.396, 12.228], [6.688, 1.162, 6.562], [10.162, 10.478, 14.49], [2.917, 7.122, 7.658], [7.498, 6.566, 12.442], [3.874, 0.521, 21.542], [1.349, 3.905, 21.078], [9.079, 10.138, 20.978], [6.813, 0.374, 25.6], [9.619, 7.343, 19.774], [4.361, 0.95, 18.454], [8.743, 6.151, 23.96], [2.291, 5.898, 18.787], [9.902, 3.087, 18.752], [10.007, 4.11, 23.218], [7.645, 7.195, 19.443], [8.238, 3.749, 20.08], [1.445, 6.516, 16.958], [1.144, 0.935, 18.33], [2.92, 1.341, 19.902], [6.043, 6.69, 20.732], [0.302, 2.53, 22.34], [5.34, 5.951, 24.469], [0.934, 7.254, 20.815], [5.529, 2.347, 22.493], [5.392, 9.378, 16.431], [3.653, 9.542, 24.428], [7.101, 10.312, 20.913], [10.445, 6.033, 22.564], [7.679, 7.729, 23.253], [4.075, 2.916, 21.093], [2.807, 8.01, 17.578], [5.995, 1.894, 16.402], [6.725, 4.952, 25.443], [4.003, 5.774, 20.88], [0.445, 7.652, 23.724], [5.573, 9.993, 24.409], [2.857, 7.461, 20.208], [6.591, 8.519, 21.643], [7.487, 2.817, 23.51], [6.286, 6.269, 22.714], [6.3, 9.915, 19.095], [3.39, 8.061, 21.994], [2.065, 2.614, 23.344], [9.591, 5.257, 20.526], [2.817, 0.686, 23.172], [6.138, 8.021, 24.58], [0.424, 8.242, 16.34], [1.411, 9.537, 17.686], [6.547, 1.805, 20.536], [6.458, 0.406, 22.792], [4.699, 4.238, 23.446], [10.223, 9.168, 18.852], [3.586, 6.682, 24.971], [3.118, 4.383, 22.169], [6.623, 4.802, 20.534], [9.978, 0.932, 19.511], [8.621, 9.408, 23.871], [9.965, 0.942, 23.315], [2.75, 9.601, 19.412], [8.978, 2.538, 25.549], [0.992, 4.542, 16.846], [1.914, 5.777, 22.937], [4.533, 1.428, 23.996], [0.942, 4.362, 19.13], [9.216, 2.27, 21.006], [8.255, 1.066, 24.43], [4.831, 7.605, 19.282], [10.233, 9.425, 22.701], [8.379, 4.193, 24.644], [9.202, 7.663, 21.844], [1.161, 1.029, 21.04], [2.513, 3.108, 18.804], [2.536, 7.809, 23.727], [1.532, 9.741, 23.476], [6.444, 1.487, 18.305], [4.519, 9.31, 18.209], [6.404, 3.976, 13.07], [8.002, 8.54, 17.014], [6.365, 8.846, 11.677], [10.258, 6.342, 18.154], [3.729, 4.82, 15.538], [4.664, 4.639, 18.278], [8.352, 0.792, 18.327], [1.323, 9.01, 14.48], [5.459, 0.461, 14.921], [7.196, 3.382, 18.364], [8.872, 3.727, 16.298], [8.539, 8.446, 14.053], [10.011, 6.346, 13.494], [9.634, 3.673, 13.688], [10.254, 2.132, 11.43], [2.228, 2.418, 15.942], [2.283, 10.224, 15.942]]}, "structure_after_r2SCAN": {"cell_angstrom": [10.5, 10.5, 31.0], "elements": "Si O O Si Si Si Si O O Si Si O Si O O O O O O Si O O Si O O O O Si O Si O Si O O O O O O Si O O O Si O Si O Si Si O Si O Si Si O O Si O O O O O O O Si O Si O O O O O O O O O O Hf O O O O O O Hf Hf O Hf Hf Hf Hf O Hf O O Hf Hf Hf O O O O O O Hf Hf O O O O O O O Hf O O Hf O O O O O Hf O Hf O O O O O O O Hf O Hf O Hf Hf O O O Hf O Hf Hf Ra Ra O O O Ra O Dy Dy O Ra O O O Ra Ra O", "tags": "11100111110010101000110110011010100010101011100001110010100110110111010111121121121111111211121121112122112111212211122121112212122112112111221111111111111111111", "positions_angstrom": [[0.116, 4.916, 13.214], [4.572, 7.397, 11.052], [1.733, 0.294, 10.054], [3.596, 3.694, 6.791], [5.059, 10.08, 8.611], [8.422, 6.887, 13.715], [3.728, 6.085, 11.277], [2.169, 0.769, 12.569], [0.525, 4.668, 11.637], [1.898, 10.043, 11.387], [6.963, 6.134, 8.378], [6.933, 4.547, 8.669], [9.526, 9.508, 11.104], [4.485, 0.013, 5.4], [7.772, 6.092, 14.921], [4.47, 0.942, 7.914], [4.176, 2.284, 13.565], [0.477, 1.61, 8.058], [4.698, 9.013, 7.463], [1.615, 8.083, 7.25], [7.408, 0.294, 14.446], [10.356, 5.917, 9.482], [4.222, 6.594, 6.744], [2.327, 6.075, 10.463], [7.981, 3.592, 10.996], [10.227, 4.294, 7.4], [6.672, 10.283, 8.777], [4.623, 9.076, 11.434], [4.547, 4.765, 10.742], [5.058, 1.201, 6.397], [3.632, 5.885, 12.89], [3.952, 9.093, 5.999], [9.693, 10.409, 9.793], [4.401, 7.62, 5.463], [2.312, 8.982, 6.04], [0.42, 6.954, 7.177], [4.706, 0.142, 12.336], [8.428, 6.353, 7.676], [4.379, 3.351, 9.895], [5.656, 6.439, 7.486], [0.471, 9.303, 11.87], [4.059, 3.789, 8.338], [3.675, 1.451, 12.283], [3.516, 2.388, 10.926], [7.256, 3.276, 9.626], [4.502, 2.638, 5.947], [7.608, 0.792, 7.878], [0.862, 3.185, 7.875], [8.03, 2.126, 8.75], [7.234, 7.668, 11.132], [2.123, 7.194, 14.807], [1.058, 5.137, 10.202], [9.959, 5.845, 7.916], [2.048, 3.235, 6.774], [8.771, 8.144, 10.848], [10.395, 0.1, 8.311], [6.838, 6.959, 9.751], [1.39, 3.783, 9.301], [3.802, 5.15, 6.142], [4.378, 9.73, 9.972], [2.968, 8.942, 11.963], [8.996, 0.065, 7.449], [1.555, 4.803, 13.963], [8.67, 10.149, 13.729], [0.916, 9.347, 8.05], [2.824, 5.805, 14.323], [5.8, 2.61, 9.954], [8.638, 10.435, 12.106], [6.688, 1.162, 6.562], [10.08, 10.669, 14.259], [2.917, 7.122, 7.658], [7.436, 6.624, 12.39], [3.701, 0.993, 21.354], [1.134, 4.411, 20.897], [8.869, 10.626, 20.779], [6.62, 0.876, 25.402], [9.411, 7.801, 19.585], [4.178, 1.458, 18.214], [8.55, 6.653, 23.762], [2.055, 6.325, 18.664], [9.673, 3.523, 18.6], [9.814, 4.612, 23.02], [7.436, 7.68, 19.286], [7.996, 4.19, 19.883], [1.236, 6.927, 16.823], [0.91, 1.395, 18.067], [2.748, 1.796, 19.716], [5.835, 7.187, 20.56], [0.098, 3.039, 22.134], [5.148, 6.453, 24.271], [0.718, 7.788, 20.639], [5.342, 2.858, 22.302], [5.193, 9.651, 16.292], [3.46, 10.044, 24.23], [6.898, 10.804, 20.727], [10.247, 6.533, 22.372], [7.486, 8.231, 23.056], [3.875, 3.395, 20.907], [2.569, 8.421, 17.515], [5.963, 2.184, 16.112], [6.532, 5.454, 25.245], [3.789, 6.249, 20.699], [0.252, 8.154, 23.526], [5.38, 10.495, 24.211], [2.644, 7.908, 20.004], [6.392, 9.018, 21.461], [7.294, 3.319, 23.312], [6.105, 6.757, 22.523], [6.096, 10.414, 18.914], [3.203, 8.529, 21.794], [1.872, 3.116, 23.146], [9.366, 5.736, 20.329], [2.624, 1.188, 22.974], [5.946, 8.523, 24.382], [0.3, 8.666, 16.136], [1.21, 9.979, 17.502], [6.396, 2.309, 20.341], [6.265, 0.908, 22.594], [4.506, 4.74, 23.248], [10.006, 9.635, 18.643], [3.393, 7.184, 24.774], [2.904, 4.862, 21.989], [6.424, 5.291, 20.358], [9.785, 1.4, 19.303], [8.428, 9.91, 23.673], [9.772, 1.444, 23.117], [2.556, 10.12, 19.211], [8.785, 3.04, 25.351], [0.841, 4.947, 16.726], [1.721, 6.279, 22.739], [4.34, 1.93, 23.798], [0.733, 4.777, 18.917], [9.02, 2.742, 20.825], [8.062, 1.568, 24.232], [4.623, 8.102, 19.137], [10.041, 9.92, 22.504], [8.186, 4.695, 24.447], [8.998, 8.162, 21.653], [0.969, 1.524, 20.81], [2.3, 3.532, 18.663], [2.343, 8.312, 23.529], [1.339, 10.243, 23.278], [6.28, 1.931, 18.068], [4.326, 9.777, 18.047], [6.244, 4.219, 13.143], [7.873, 8.915, 16.799], [6.294, 8.881, 11.652], [10.034, 6.828, 17.951], [3.749, 5.154, 15.437], [4.464, 5.084, 18.213], [8.184, 1.264, 18.07], [1.338, 9.347, 14.339], [5.347, 0.639, 14.764], [6.953, 3.834, 18.163], [8.773, 3.778, 16.148], [8.562, 8.501, 13.94], [9.954, 6.396, 13.366], [9.667, 3.719, 13.632], [10.197, 2.146, 11.444], [2.309, 2.791, 15.939], [2.24, 10.601, 15.811]]}, "notes_on_the_results": {"known_limit": "Where our DFT code holds a lanthanide's 4f shell in the core, it uses pslibrary's PAW files with an added f projector. That projector was set by agreement with VASP, so a repeat in VASP isn't wholly independent. "}, "run_times": ["melt and quench of 2 cells with the learned potential PET-MAD, 64 runs (161 atoms): 2,037 to 5,938 s each on 4 vCPUs (AMD EPYC, Intel Xeon).", "r²SCAN relaxation in our DFT code, 127 runs (161 atoms): 320 to 2,757 s each on 16 vCPUs (AMD EPYC, Intel Xeon).", "HSE06 single point in our DFT code, 4 runs (161 atoms): 553 to 1,303 s each on 16 vCPUs (AMD EPYC, Intel Xeon)."]}